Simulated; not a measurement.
{"formula": "Ga2O3", "crystal": "β-Ga2O3", "space_group": "C2/m", "property": "how much a point defect lowers the lattice thermal conductivity", "of": {"defect": "Sn on Ga's site", "site": "4i (0.3412, 0, 0.1853)", "charge": 1, "unpaired_electrons": 0, "guest's_distance_from_that_site_in_r²SCAN_Å": 0.02, "masses_amu": {"Sn": 118.7, "Ga": 69.7}, "1e20_per_cm3_as_percent_of_the_atoms": 0.11}, "series": ["Defects on Ga's site in β-Ga2O3, at a charge of +1, as scatterers of heat", "Sn on Ga's site in β-Ga2O3, at each charge, as a scatterer of heat", "Sn on Ga's site in different crystals, at a charge of +1, as a scatterer of heat"], "method": {"programs": "VASP 6.6.1 for the forces, phono3py 4.13 for three-phonon scattering and the Boltzmann equation, FourPhonon 1.3 for four-phonon scattering, and our own scripts for the sum over the three lowest branches, isotope scattering (by Tamura's formula), relaxations, force constants and T-matrix", "steps": ["The defect's spin and starting structure were taken from a separate search of ours in VASP, among several structures. By that search's energies in r²SCAN, set against HSE06's band edges, this is its stable charge for Fermi levels from 0 to 4.16 eV above the valence-band top, in a gap of 4.2 eV.", "It was relaxed in r²SCAN in supercells of 90 and 160 sites, and from r²SCAN's structure in HSE06 and in PBEsol in 90, each at that method's own lattice constants, in a uniform background charge. Its distances and stretching constants are given for the large supercell in r²SCAN, and for the small one in the other two.", "In each of those, force constants were calculated for the guest and its first neighbours, and for any far-moved or spin-bearing atoms and their neighbours, by moves of ±0.02 Å, with symmetry used for equivalent atoms. In r²SCAN's small supercell that was done for the nearest 16 atoms, out to about the second neighbours, and every method takes the outer ones' part from there. HSE06 and PBEsol take the change from the small supercell to the large one from r²SCAN. Further out, to about 9 Å, the change in the force constants comes from the defect's strain and the pure crystal's third-order constants.", "Each phonon's rate of scattering is the T-matrix's, which holds to all orders for one defect in an endless crystal (after Mingo and others, 2010). It's averaged over the defect's orientations, multiplied by the concentration, and added to the phonon's other rates. A rate that is given for a frequency is a weighted mean over the phonons within about 12% of it, each scaled to it as the fourth power (or within about 20% and as the square, for the pure crystal's). So near a sharp resonance it can be far from the rate at that very frequency. Mass and bonds interfere, so their separate parts don't add up to the whole. A resonance here is a frequency at which one scattering channel's phase shift rises through an odd multiple of π/2, where that channel scatters as strongly as it can. It may be sharp or very broad, and is counted only if the shift goes on by at least 0.1π before it falls back. The shifts are found with the crystal's spectrum smoothed over about 0.2% of its highest frequency, so a resonance that needs a sharper feature of that spectrum, such as a flat band's edge, isn't counted. In 200 tests on coarser grids of frequencies and wavevectors, 96% gave the same result within 3%. In the others the lowest resonance moved by up to 60%, or was found on only one grid.", "The pure crystal was relaxed in each method, at 0 K and with no thermal expansion. HSE06's was relaxed in r²SCAN with the hybrid's change in the forces and stress added, as found in a supercell of 90 atoms.", "Its harmonic force constants come from moving each atom by ±0.02 Å, in r²SCAN in a supercell of 160 atoms. HSE06's and PBEsol's are those, plus the method's own difference from r²SCAN in 90 atoms. Each supercell has one k-point, away from Γ, and a cutoff of 420 eV. The dipoles' long-range part has VASP's Born charges in PBEsol, and the electronic permittivity in r²SCAN from our DFT code. It's multiplied by 1.05 in HSE06 and 0.91 in PBEsol, as fitted to their distant force constants.", "Its third- and fourth-order constants were fitted to the forces in small, randomly shaken supercells, in r²SCAN and in PBEsol. HSE06 has no fit of its own. It takes r²SCAN's, with the third order multiplied by 0.99, the ratio of the two methods' cubic forces in one shaken supercell.", "The conductivity is the lattice's alone, with three-phonon, four-phonon and natural isotope scattering, and is a mean over directions unless one is named. Relaxation times were summed over a mesh of 2,990 wavevectors, except in the three lowest branches, which our own script summed over 6,000 distinct ones that crowd towards Γ. There the three- and four-phonon rates are interpolated, with the three-phonon ones near Γ calculated on meshes two and four times as fine. For longer waves than were calculated, both are taken to fall as the square of the frequency. What the full solution of the Boltzmann equation adds to the relaxation times' result was taken from a mesh of 126 wavevectors, and the tunnelling between branches was added."], "known_error": "This method missed our pass mark against measurements at 300 K. For 11 impurities that give few free carriers, r²SCAN's added thermal resistivity is typically off by a factor of 1.6, either way, where the mark was 1.5. The worst three are off by 2.5 to 3, and the conductivity itself typically by 22%. Of 21 pairs of their samples that differ clearly, 15 are in the right order. A twelfth impurity gave no result. No oxide is in that check. It's much worse for dopants that give free carriers. For five in Si, 3C-SiC and GaN, the measured added resistivity is typically four times r²SCAN's, and can be far more, probably because the carriers' own scattering is left out. So these values aren't those of a crystal with that many free carriers. The change in the force constants is cut off beyond the nearest atoms, in every method alike. Against r²SCAN's own forces for a frozen sound wave, on ten dopants, that put the bonds' part of the scattering off by about 10% in the middle of the acoustic band, and by a typical factor of 1.5 (2.7 at worst) at the lowest frequencies tested, either way. Against published calculations of 12 defects, r²SCAN's added resistivity is within 40% for nine. For three shallow dopants it's about two to four times smaller than theirs, which we haven't explained."}, "results": {"r²SCAN": {"mean_conductivity_at_300_K_without_free_carriers_W_per_m_K": {"pure": 19.0, "1e17 per cm³": 19.0, "1e18 per cm³": 19.0, "1e19 per cm³": 18.9, "1e20 per cm³": 17.9, "1e21 per cm³": 13.3}, "defects_per_cm3_that_lower_it_by": {"a tenth": 1.9e+20, "half": "over 1e21"}, "with_1e20_defects_per_cm3": {"fall_at_300_K_percent": 5.9, "added_thermal_resistivity_at_300_K_m_K_per_kW": 3.3, "conductivity_at_300_K_with_part_of_the_scattering_W_per_m_K": {"the change of mass alone": 18.2, "the change of the bonds alone": 18.4}, "other_conductivities_W_per_m_K": {"along a, at 300 K": {"pure": 14.1, "with_defects": 13.4}, "along b, at 300 K": {"pure": 24.5, "with_defects": 22.8}, "across a and b, at 300 K": {"pure": 18.6, "with_defects": 17.5}, "at 200 K": {"pure": 32.5, "with_defects": 29.3}, "at 400 K": {"pure": 13.6, "with_defects": 13.0}, "at 600 K": {"pure": 8.71, "with_defects": 8.49}, "with boundaries that limit free paths to 20 nm, at 300 K": {"pure": 6.17, "with_defects": 5.87}, "with boundaries that limit free paths to 100 nm, at 300 K": {"pure": 10.2, "with_defects": 9.53}, "with boundaries that limit free paths to 1000 nm, at 300 K": {"pure": 15.0, "with_defects": 14.0}}, "below_which_half_of_the_heat_is_carried_by_relaxation_times_at_300_K": {"frequency_THz": {"pure": 2.3}, "free_path_nm": {"pure": 79}}, "mean_scattering_rates_of_phonons_at_300_K_per_ns": {"1 THz": {"by_the_defects": 0.091, "by_their_mass_alone": 0.043, "by_their_bonds_alone": 0.04, "in_the_pure_crystal": 16}, "1.5 THz": {"by_the_defects": 0.54, "by_their_mass_alone": 0.25, "by_their_bonds_alone": 0.25, "in_the_pure_crystal": 36}, "2 THz": {"by_the_defects": 2.3, "by_their_mass_alone": 1.1, "by_their_bonds_alone": 1.2, "in_the_pure_crystal": 63}, "3 THz": {"by_the_defects": 15, "by_their_mass_alone": 10, "by_their_bonds_alone": 4.2, "in_the_pure_crystal": 130}, "4 THz": {"by_the_defects": 36, "by_their_mass_alone": 26, "by_their_bonds_alone": 19, "in_the_pure_crystal": 210}, "6 THz": {"by_the_defects": 27, "by_their_mass_alone": 15, "by_their_bonds_alone": 23, "in_the_pure_crystal": 320}}}, "lowest_resonance": "none up to 7.8 THz, below which over 90% of the pure crystal's heat is carried", "the_guest's_neighbours": [{"to": "3 O", "distance_Å": 2.03, "stretching_constant_eV_per_Å2": 11.1}, {"to": "1 O", "distance_Å": 2.08, "stretching_constant_eV_per_Å2": 8.2}, {"to": "2 O", "distance_Å": 2.1, "stretching_constant_eV_per_Å2": 6.4}], "Ga's_neighbours_in_the_pure_crystal": [{"to": "3 O", "distance_Å": 1.95, "stretching_constant_eV_per_Å2": 6.1}, {"to": "1 O", "distance_Å": 2.01, "stretching_constant_eV_per_Å2": 3.3}, {"to": "2 O", "distance_Å": 2.08, "stretching_constant_eV_per_Å2": 1.2}], "principal_stiffnesses_against_moving_that_atom_alone_eV_per_Å2": {"Sn": [23.1, 30.3, 33.6], "Ga in the pure crystal": [13.7, 18.4, 19.8]}}, "HSE06": {"mean_conductivity_at_300_K_without_free_carriers_W_per_m_K": {"pure": 16.4, "1e17 per cm³": 16.4, "1e18 per cm³": 16.4, "1e19 per cm³": 16.3, "1e20 per cm³": 15.6, "1e21 per cm³": 12.1}, "defects_per_cm3_that_lower_it_by": {"a tenth": 2.4e+20, "half": "over 1e21"}, "with_1e20_defects_per_cm3": {"fall_at_300_K_percent": 4.8, "added_thermal_resistivity_at_300_K_m_K_per_kW": 3.0, "conductivity_at_300_K_with_part_of_the_scattering_W_per_m_K": {"the change of mass alone": 15.8, "the change of the bonds alone": 16.0}, "other_conductivities_W_per_m_K": {"along a, at 300 K": {"pure": 12.1, "with_defects": 11.6}, "along b, at 300 K": {"pure": 20.9, "with_defects": 19.7}, "across a and b, at 300 K": {"pure": 16.3, "with_defects": 15.6}, "at 200 K": {"pure": 27.7, "with_defects": 25.5}, "at 400 K": {"pure": 11.8, "with_defects": 11.4}, "at 600 K": {"pure": 7.61, "with_defects": 7.46}, "with boundaries that limit free paths to 20 nm, at 300 K": {"pure": 5.65, "with_defects": 5.42}, "with boundaries that limit free paths to 100 nm, at 300 K": {"pure": 9.04, "with_defects": 8.56}, "with boundaries that limit free paths to 1000 nm, at 300 K": {"pure": 13.1, "with_defects": 12.3}}, "below_which_half_of_the_heat_is_carried_by_relaxation_times_at_300_K": {"frequency_THz": {"pure": 2.2}, "free_path_nm": {"pure": 74}}, "mean_scattering_rates_of_phonons_at_300_K_per_ns": {"1 THz": {"by_the_defects": 0.082, "by_their_mass_alone": 0.042, "by_their_bonds_alone": 0.037, "in_the_pure_crystal": 21}, "1.5 THz": {"by_the_defects": 0.49, "by_their_mass_alone": 0.25, "by_their_bonds_alone": 0.24, "in_the_pure_crystal": 47}, "2 THz": {"by_the_defects": 2.3, "by_their_mass_alone": 1.1, "by_their_bonds_alone": 1.5, "in_the_pure_crystal": 82}, "3 THz": {"by_the_defects": 13, "by_their_mass_alone": 12, "by_their_bonds_alone": 4.8, "in_the_pure_crystal": 160}, "4 THz": {"by_the_defects": 38, "by_their_mass_alone": 29, "by_their_bonds_alone": 22, "in_the_pure_crystal": 280}, "6 THz": {"by_the_defects": 24, "by_their_mass_alone": 15, "by_their_bonds_alone": 23, "in_the_pure_crystal": 380}}}, "lowest_resonance": "none up to 7.9 THz, below which over 90% of the pure crystal's heat is carried", "the_guest's_neighbours": [{"to": "3 O", "distance_Å": 2.02, "stretching_constant_eV_per_Å2": 11.0}, {"to": "1 O", "distance_Å": 2.07, "stretching_constant_eV_per_Å2": 8.2}, {"to": "2 O", "distance_Å": 2.1, "stretching_constant_eV_per_Å2": 6.3}], "Ga's_neighbours_in_the_pure_crystal": [{"to": "2 O", "distance_Å": 1.94, "stretching_constant_eV_per_Å2": 5.8}, {"to": "1 O", "distance_Å": 1.94, "stretching_constant_eV_per_Å2": 5.4}, {"to": "1 O", "distance_Å": 2.01, "stretching_constant_eV_per_Å2": 3.1}, {"to": "2 O", "distance_Å": 2.08, "stretching_constant_eV_per_Å2": 0.8}], "principal_stiffnesses_against_moving_that_atom_alone_eV_per_Å2": {"Sn": [23.2, 30.3, 33.8], "Ga in the pure crystal": [13.3, 17.4, 19.4]}}, "PBEsol": {"mean_conductivity_at_300_K_without_free_carriers_W_per_m_K": {"pure": 17.2, "1e17 per cm³": 17.2, "1e18 per cm³": 17.2, "1e19 per cm³": 17.1, "1e20 per cm³": 16.2, "1e21 per cm³": 12.1}, "defects_per_cm3_that_lower_it_by": {"a tenth": 1.9e+20, "half": "over 1e21"}, "with_1e20_defects_per_cm3": {"fall_at_300_K_percent": 5.7, "added_thermal_resistivity_at_300_K_m_K_per_kW": 3.5, "conductivity_at_300_K_with_part_of_the_scattering_W_per_m_K": {"the change of mass alone": 16.5, "the change of the bonds alone": 16.7}, "other_conductivities_W_per_m_K": {"along a, at 300 K": {"pure": 12.5, "with_defects": 11.8}, "along b, at 300 K": {"pure": 22.4, "with_defects": 21.0}, "across a and b, at 300 K": {"pure": 16.8, "with_defects": 15.9}, "at 200 K": {"pure": 29.1, "with_defects": 26.3}, "at 400 K": {"pure": 12.3, "with_defects": 11.8}, "at 600 K": {"pure": 7.93, "with_defects": 7.73}, "with boundaries that limit free paths to 20 nm, at 300 K": {"pure": 5.83, "with_defects": 5.55}, "with boundaries that limit free paths to 100 nm, at 300 K": {"pure": 9.48, "with_defects": 8.88}, "with boundaries that limit free paths to 1000 nm, at 300 K": {"pure": 13.8, "with_defects": 12.9}}, "below_which_half_of_the_heat_is_carried_by_relaxation_times_at_300_K": {"frequency_THz": {"pure": 2.2}, "free_path_nm": {"pure": 72}}, "mean_scattering_rates_of_phonons_at_300_K_per_ns": {"1 THz": {"by_the_defects": 0.11, "by_their_mass_alone": 0.05, "by_their_bonds_alone": 0.05, "in_the_pure_crystal": 18}, "1.5 THz": {"by_the_defects": 0.66, "by_their_mass_alone": 0.3, "by_their_bonds_alone": 0.3, "in_the_pure_crystal": 40}, "2 THz": {"by_the_defects": 3.1, "by_their_mass_alone": 1.4, "by_their_bonds_alone": 1.6, "in_the_pure_crystal": 70}, "3 THz": {"by_the_defects": 23, "by_their_mass_alone": 15, "by_their_bonds_alone": 5.7, "in_the_pure_crystal": 140}, "4 THz": {"by_the_defects": 32, "by_their_mass_alone": 25, "by_their_bonds_alone": 17, "in_the_pure_crystal": 230}, "6 THz": {"by_the_defects": 26, "by_their_mass_alone": 11, "by_their_bonds_alone": 25, "in_the_pure_crystal": 350}}}, "lowest_resonance": "none up to 7.5 THz, below which over 90% of the pure crystal's heat is carried", "the_guest's_neighbours": [{"to": "3 O", "distance_Å": 2.03, "stretching_constant_eV_per_Å2": 10.4}, {"to": "1 O", "distance_Å": 2.08, "stretching_constant_eV_per_Å2": 7.6}, {"to": "2 O", "distance_Å": 2.11, "stretching_constant_eV_per_Å2": 6.0}], "Ga's_neighbours_in_the_pure_crystal": [{"to": "3 O", "distance_Å": 1.95, "stretching_constant_eV_per_Å2": 5.7}, {"to": "1 O", "distance_Å": 2.02, "stretching_constant_eV_per_Å2": 3.2}, {"to": "2 O", "distance_Å": 2.08, "stretching_constant_eV_per_Å2": 1.2}], "principal_stiffnesses_against_moving_that_atom_alone_eV_per_Å2": {"Sn": [21.3, 28.0, 31.2], "Ga in the pure crystal": [12.6, 16.7, 18.4]}}}, "agreement": "At 300 K, 1e20 of these defects per cm³ lower the mean conductivity by 5.9% in r²SCAN, 4.8% in HSE06 and 5.7% in PBEsol. So the methods agree closely on the added resistivity, whose largest value is 1.16 times the smallest. Beside that of the Ga that it replaces, the guest's mean stiffness is 68% higher in r²SCAN, 75% higher in HSE06 and 69% higher in PBEsol. In every method the changes of mass and of the bonds scatter about equally. None of them has a resonance in the range that was searched.", "structure": {"host": {"cell_in_Å": {"r²SCAN": {"a": 12.276, "b": 3.047, "c": 5.822, "β": 103.8}, "HSE06": {"a": 12.285, "b": 3.042, "c": 5.807, "β": 103.736}, "PBEsol": {"a": 12.273, "b": 3.049, "c": 5.811, "β": 103.733}}, "sites_in_r²SCAN": [["Ga", "4i", 0.0907, 0.0, 0.295], ["Ga", "4i", 0.3412, 0.0, 0.1853], ["O", "4i", 0.1647, 0.0, 0.6094], ["O", "4i", 0.1733, 0.0, 0.0629], ["O", "4i", 0.4963, 0.0, 0.7561]], "starting_structure": "a measured one from the Crystallography Open Database"}, "the_guest's_place_in_r²SCAN_as_fractions_of_the_cell": [0.343, 0.0, 0.184], "nearby_atoms_in_r²SCAN_in_Å_from_the_guest_with_x_along_a_and_y_in_the_plane_of_a_and_b": [["Sn", 0.0, 0.0, 0.0], ["O", 1.99, 0.0, 0.37], ["O", -0.37, -1.59, 1.21], ["O", -0.37, 1.59, 1.21], ["O", -1.96, 0.0, -0.68], ["O", 0.16, -1.54, -1.42], ["O", 0.16, 1.54, -1.42], ["Ga", -0.01, 3.11, 0.0], ["Ga", -0.01, -3.11, 0.0], ["Ga", -1.78, -1.55, -2.13], ["Ga", -1.79, 1.55, -2.13], ["Ga", -3.32, 0.0, 0.64], ["O", 1.09, 0.0, 3.19], ["Ga", 0.11, -1.54, 3.0], ["Ga", 0.11, 1.54, 3.0]]}, "notes": {"on all the methods": ["These values are for this defect alone, spread at random, with no clusters or precipitates. The higher concentrations may be far more than the crystal can dissolve.", "A charged defect comes with free carriers or with other defects that balance its charge, and their own scattering is left out, as is any heat that carriers conduct. For a shallow dopant, the free carriers can scatter more than the dopant does.", "The charge's pull on the ions is included only within the supercell. In 16 tests in r²SCAN, carrying it on to 11 Å by Coulomb's law typically raised the added resistivity by about 10% (from −4 to +21%), so it's probably a little low here, unless other charges screen that pull. The rates at the lowest frequencies typically rose by half, and at most nearly threefold, while some others fell. In 56 more tests it moved the lowest resonance by over 10% in about a tenth, and at most by a factor of two.", "Spin–orbit coupling is left out.", "In r²SCAN, the added resistivity at 1e20 per cm³ changes by 3.1% without the finest mesh of wavevectors, by relaxation times, and by 3.2% if the second neighbours' own force constants come from the strain alone.", "One of the pure crystal's shear moduli can be found from its long waves in two ways, which elasticity requires to agree. As speeds of sound, they differ by 8% in r²SCAN, probably from errors in the supercell's most distant force constants. ", "The pure crystal's own force constants and scattering rates were calculated once beforehand, in 1,291 core-hours, which the runs below leave out.", "VASP prints its BRMIX warning once in a charged cell's first, rough run, since that starts from neutral atoms' density. That one is harmless."]}, "run_times": ["r²SCAN relaxation in VASP (90 atoms): 1,596 s on 16 vCPUs (AMD EPYC).", "r²SCAN force constants in VASP, 5 runs (90 atoms): 1,468 to 2,491 s each on 16 vCPUs (AMD EPYC, Intel Xeon).", "the change in the force constants, and the supercell's stability, 4 runs: 2 s each on 4 vCPUs (AMD EPYC, Intel Xeon).", "r²SCAN relaxation in VASP (160 atoms): 1,942 s on 32 vCPUs (AMD EPYC).", "r²SCAN force constants in VASP, 5 runs (160 atoms): 2,347 to 3,533 s each on 32 vCPUs (AMD EPYC, Intel Xeon).", "the T-matrix, and the Boltzmann equation in phono3py, 3 runs: 125 to 158 s each on 16 vCPUs (AMD EPYC, Intel Xeon).", "the scattering's phase shifts, for any resonances, 3 runs: 66 to 86 s each on 16 vCPUs (AMD EPYC).", "HSE06 relaxation in VASP (90 atoms): 1,511 s on 32 vCPUs (AMD EPYC).", "HSE06 force constants in VASP, 5 runs (90 atoms): 2,950 to 3,398 s each on 32 vCPUs (AMD EPYC, Intel Xeon).", "PBEsol relaxation in VASP (90 atoms): 175 s on 16 vCPUs (Intel Xeon).", "PBEsol force constants in VASP (90 atoms): 2,430 s on 16 vCPUs (AMD EPYC)."]}